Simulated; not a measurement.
{"film": "Al3Ti", "face": "Al₃Ti(110)", "precursor": "Ti(N(CH3)2)3Cp", "co_reactants": ["Al(N(CH3)2)3", "H2"], "abbreviations": {"CpH": "cyclopentadiene, C5H6", "Cp": "cyclopentadienyl, C5H5"}, "about": "A calculated cycle of thermal atomic layer deposition (ALD), in growth on one face of the film itself, so it says nothing of nucleation on another material. Its values are calculated, and use a measurement only where they say so. The precursor and the process may never have been tried, and volatility wasn't calculated. * marks an adsorbed species, (g) a gas and (s) a solid. Formulas show which atoms are joined, and no multiple bonds.", "caveat": "In rev-vdW-DF2's tests of this slab with Cl, CO and an adatom, a finer k-mesh than the energies' moved an energy of adsorption by up to 0.03 eV (1.9%), a wider cell (where the site was the same) by 0.007 eV (0.5%), and more held layers by 0.07 eV (4.5%), where the percentages are of those energies' mean size.", "series": ["Thermal ALD on Al₃Ti(110) with Al(N(CH3)2)3 and then H2, in which the metal's precursor changes", "Thermal ALD on Al₃Ti(110) from Ti(N(CH3)2)3Cp, in which the co-reactant changes", "Thermal ALD from Ti(N(CH3)2)3Cp and Al(N(CH3)2)3 and then H2, in which the film or its face changes"], "conditions": "Ti(N(CH3)2)3Cp at 10 Pa for 2 s, then Al(N(CH3)2)3 at 100 Pa for 10 s, then H2 at 100 Pa for 10 s, each followed by 5 s in vacuum. Single Al(N(CH3)2)3 units are in equilibrium with larger molecules, which are taken to land as such units with no barrier.", "method": {"slab": "The slab was cut from the crystal at rev-vdW-DF2's lattice (a = 3.833, c = 8.610 Å), and is 8.1 Å thick, with its lowest 57% of atoms held and Al outermost. In rev-vdW-DF2 it had the lowest surface energy of 23 endings of 9 low-index faces that aren't polar, each in its smallest cell, at chemical potentials midway between those of the film's equilibria with its two neighbouring solids.", "dft": "Plane-wave PAW DFT in our DFT code. Each adsorbed fragment and each step was calculated alone on a slab about 11 to 14 Å wide. Learned potentials proposed poses and paths, and rev-vdW-DF2 gave the structures and the adsorbates' harmonic vibrations. r²SCAN+rVV10, optB88-vdW and RPBE are single points on those. optB88-vdW is close kin to rev-vdW-DF2, so their agreement shows little. RPBE has no dispersion, and can leave a molecule unbound on those structures, which acts as a false barrier to its landing, so its kinetics means little for bulky precursors.", "network": "The steps were listed by rule: the loss of each ligand, the scissions of small fragments, chosen transfers of H and of ligands, and the ways to volatile products. A step outside that list may be faster. A metal complex or silane that any of our cycles doses is taken only in the pose in which it lands, even where a step makes it on the face. Some have a form that is lower by 0.2 to about 2 eV, so such a step can be far too slow. A larger ligand breaks down only by the one or two routes that a rough search with the learned potential PET-MAD found easiest, and takes H in one order. That choice matters: for one Ru precursor, adding other cycles' carbon fragments cut the growth 7 to 600 times, and the precursor's own deposition thousands of times. The co-reactant by itself runs on all this cycle's steps, which depend on the precursor's ligands, so its own deposit, and whether growth counts as self-limited, can differ greatly between cycles on one face.", "rates": "Harmonic transition-state theory, on the adsorbates' own modes less a saddle's lowest, with those under 50 cm⁻¹ raised to that, and ideal gases with their full entropy. There's no tunnelling, and equivalent paths count once. Diffusion and a molecule's landing in its adsorbed state are assumed to have no barrier. An atom joins or leaves a solid, with no barrier, as a bare adatom. On a flat face a lone one usually lies well above the solid, so the last ligand may leave more easily at a real step or island. A metal atom can also do so with one of the face's O, as at a kink, and in a further run with one halogen. Either can give etching, which may or may not be real. Where DFT's layers of a compound film's own elements, or of Al or Zn, gather into islands, atoms also pass straight between those and the solids, which can speed etching as well as growth, though a step's values are a lone adatom's. Other atoms first have to leave theirs.", "simulation": "Our own mean-field rate equations, with 15 sites a nm² and nothing fitted to measurements, ran from the clean face for up to 100 cycles. Residues can go on building up for thousands, so even a growth that isn't marked as still changing may later fall, or stop. By-products never return, one with a metal, Si or B but no C or H leaves no faster than its vapour pressure in that functional allows (where it isn't also a reactant, and the calculated solids and 100 Pa of O2 can make it up; RPBE's is often many powers of ten above the others', and can give false etching), and the face keeps its structure. In a cycle, residues stay on top and block the face, and a solid that their chemical potentials favour is only noted. The precursor was also run by itself, on the steps that all its cycles on this face share, and once more with its metal's carbides, nitrides, oxides and phosphides free to grow and one atomic layer of the film within reach. Any carbon of its own can also become graphite, with no barrier, in a third such run, and in no other. In those three its own O, and its N except on a nitride, are crowded as its other fragments are. No other solid has a surface of its own, so the model can miss the growth of an oxide that ends a real window. The cycles ended sooner only where they repeated exactly, or were very slow to integrate. Any others are marked as still changing if their deposit varied by over 5% plus 0.005 atoms a nm² in the last 30, unless they swing. A swing's mean can depend on the time steps. The metal and each calculated compound of the film's two elements can grow, with no barrier to nucleation or to mixing, though a bare metal atom reaches a compound only through its pure solid, and one atomic layer of the earlier film can react in each cycle, or in the whole of a reactant's run by itself. Many windows rest on that depth. Bare foreign adatoms that are under 1e-20 a site name no solid, unless the face also holds islands of them, or bare carbon chains.", "crowding": "A fragment's binding weakens as in DFT's layers of it, or of one with the same two or more atoms other than H, and steeply beyond the densest, which a small cell can make too sharp for a large ligand. Any other, and NH3, is raised by the layer's spreading pressure times its van der Waals footprint, and if it's volatile by at most its binding. Any attraction in DFT's layers is left out, unless single atoms gather into islands. A gas with a calculated vapour pressure counts as volatile above 1e-4 Pa, a sharp switch that can itself start or stop the growth. Only this cycle's own layers lend their curves, so another cycle on this face may crowd the same fragment differently. A molecule that may lie on top of the layer takes almost no room, so one that evaporates slowly can pile up past a layer. A metal complex's saddle is raised as its reactants are, and any other by the mean of its two sides. There are no hydrogen bonds between unlike species, so NH3 and H2O are hindered too much. In 5678 of our rev-vdW-DF2 calculations of a fragment or a saddle in a layer of another, made after this rule was chosen, the mean rise was 0.52 eV, and 0.80 eV by this rule, whose mean error was 0.50 eV (77% of the rises' mean size). 40% of those layers were of O, CO, Cl or F, and 75% on pure metals. A full layer can jam, since a step's products need their whole size in it, which can give a false lack of growth. Growth can be very sensitive to those sizes: making one residue 7% smaller cut one cycle's a hundredfold, and giving fragments that differ only in H their own sizes, in place of one, moved some onsets by over 200 K, in several functionals alike. The model also assumes that H crowds only H, that bare metal atoms crowd only each other, that a co-reactant's own O, N, halogen, Si, B, Al or Zn species crowd only each other (but for O beside a halide or oxide precursor), and that all the rest crowd each other. In DFT's layers those groups do crowd each other. The assumption stands in for a real layer's defects and for reactions on top of it, so the groups' amounts can add up to more than a real face holds. One further run has a single group. Where a layer was calculated in two cells, and its lone fragment binds more strongly in the wider one than in the narrower, that gain is left out, as is any smaller repulsion."}, "checks_against_measurements": ["This model missed our pass mark against published processes (70% of each outcome right, and temperatures within 50 K, better than guessing their median and 75% in order). So did an earlier version, whose cases guided its changes. It ran at its own doses, on flat faces, and is fitted to no case, but wasn't built blind to any. Growth counted, self-limited or not, at any temperature that the paper tried, unless one foreign solid stayed favoured. The figures are rev-vdW-DF2's. Its new cases are too few for a pass. Of 6 processes that grew the metal, it grew it in 3, but all of those are just old cases with one more dose. In 6 that grew an oxide or a nitride, it grew no metal, but nothing else either. For 7 precursors, its temperatures of decomposition were a mean 219 K from the published ones (42% of the absolute temperature; +162 K with its sign), or 120 K (23%; +40 K) if their carbon can become graphite, against 85 K for guessing their median. Many of the published ones are only upper bounds, and one is disputed. On the old cases, which are no test of the changes, it grew the metal in 19 of the 24 that did (RPBE in 4, and rev-vdW-DF2 in 2 if every adsorbate crowds every other), and wrongly in 3 of the 11 that didn't. It was off by 78 K (16%; +58 K) in 18 lowest reported temperatures of growth, against 47 K for guessing, and by 267 K (50%; +255 K) in 8 of decomposition, or 126 K (24%; +37 K) with graphite, against 86 K. Temperatures outside 50 to 650 °C count as those ends, and without graphite 9 of the 15 precursors didn't decompose below 650 °C. Most of the processes that grew the metal burn the ligands of Ru, Rh or Ir, and none confirms the model's growth from a chloride, or of a silicide or an aluminide.", "Against the tabulated enthalpies of 26 whole reactions of 12 precursors (halides, carbonyls and RuO₄), for each molecule of precursor, the mean absolute error was 1.57 eV (47% of the mean size) in rev-vdW-DF2, 1.59 (47%) in r²SCAN+rVV10, 1.94 (57%) in optB88-vdW and 1.76 (52%) in RPBE. Every one was too far uphill in every method, so the methods' spread doesn't show this error. VASP repeated three of them in all but RPBE, and was a further 0.05 to 0.36 eV uphill (2% to 13% of the error). In rev-vdW-DF2, 93 differences between them of over 0.3 eV (5.1 on average) were 15% off, and 95% had the right sign. So rev-vdW-DF2 missed our pass mark (0.5 eV and 15%). For 3 that burn two precursors' ligands, the mean absolute error was 5.53 eV (8.9% of the mean size) in rev-vdW-DF2, 4.46 (7.1%) in r²SCAN+rVV10, 5.67 (9.1%) in optB88-vdW and 4.88 (7.8%) in RPBE. So rev-vdW-DF2 missed our pass mark (the same).", "Against 15 barriers of small molecules on Ru, Rh, Ir and NiAl, derived from measurements (three are those of functionals that match molecular beams, one of them RPBE), the mean absolute error was 0.41 eV (46% of the mean size) in rev-vdW-DF2, 0.50 (55%) in r²SCAN+rVV10, 0.35 (39%) in optB88-vdW and 0.16 (18%) in RPBE. On average rev-vdW-DF2 put the 7 from the gas 0.56 eV (77%) too low, the 5 splittings on the surface 0.29 eV (31%) too low and the 3 recombinations 0.28 eV (22%) too high. In rev-vdW-DF2, 29 differences between them of over 0.2 eV (0.87 on average) were 58% off, and 86% had the right sign. So rev-vdW-DF2 missed our pass mark (0.2 eV and 25%, with differences under 50% off and 85% right in sign). RPBE met it. Trends between faces are barely tested. No measured case had a halogen, a precursor or a large ligand, or was on Mo or a silicide.", "Against 9 binding energies of H, O and small molecules on Ru, Rh and Ir, derived from measurements, the mean absolute error was 0.33 eV (29% of the mean size) in rev-vdW-DF2, 0.49 (43%) in r²SCAN+rVV10, 0.33 (29%) in optB88-vdW and 0.29 (25%) in RPBE. In rev-vdW-DF2, all of them were too strong. RPBE's error is mostly that of NH₃ and two alkanes, which it binds too weakly or not at all. In rev-vdW-DF2, 7 differences between them of over 0.2 eV (0.61 on average) were 25% off, and 100% had the right sign. So rev-vdW-DF2 missed our pass mark (0.2 eV and 25%, with differences under 50% off and 85% right in sign). Trends between faces are barely tested. No measured case had a halogen, a precursor or a large ligand, or was on Mo or a compound."], "this_network": {"fragments": 85, "steps": {"with a saddle": 129, "with an estimated top": 2}, "layers": 16}, "how_steps_are_given": "Each functional's list is the reaction energy and the barrier (electronic, in eV), and log10 of the rate constant per second at 200, 300 and 400 °C. All are for the bare face, and count from reactants that lie apart, so crowding changes them. A rate is the constant times each reactant's coverage, and a landing's is for one site at its dose's pressure. The bonds and the prefactor are rev-vdW-DF2's, and the prefactor goes with the electronic barrier at 300 °C. The lists of fastest steps rank only scissions, chosen transfers and desorption, and not additions or most other reverse steps, which may be faster.", "cycle": {"simulation": "rev-vdW-DF2's at 400 °C", "outcome": "no growth of Al3Ti, with solid AlN favoured", "route": "A closed route for one unit of film, which doesn't run at any useful rate. It's pieced together from the commonest steps in any of that simulation's cycles, with a preference for taking up a co-reactant and for ordinary by-products. On balance this route takes up no H2.", "net": {"reaction": "Ti(N(CH3)2)3Cp(g) + 2 [Al(N(CH3)2)3]2(g) → Al3Ti(s) + AlCp(g) + 15 CH3NCH2(g) + 15/2 H2(g)", "electronic energy, and free energy at 200, 300 and 400 °C with each gas at 1 bar, in eV": {"rev-vdW-DF2": [26.25, 8.25, 5.1, 1.93], "r²SCAN+rVV10": [29.01, 11.01, 7.86, 4.69], "optB88-vdW": [27.21, 9.22, 6.06, 2.89], "RPBE": [19.5, 1.5, -1.66, -4.82]}, "agreement": "The functionals disagree on the sign at 300 °C, where they differ by up to 9.52 eV, or 184% of its mean size.", "by_other_methods": {"about": "Enthalpy at 298 K, partly from measurement. The gases and the solid's free atoms are in each method, in Gaussians, with rev-vdW-DF2's vibrations. The atoms condense by their elements' measured enthalpies of sublimation (CRC Handbook, 2000), and a compound forms from its elements in rev-vdW-DF2. It has no spin–orbit coupling, whose lowering of a heavy atom would put deposition further downhill. No rate or simulation uses it. Against the tabulated enthalpies of 12 reductions of gaseous halides and oxides by H₂, the mean absolute error was 0.46 eV (20% of the mean size) in ωB97M-V, 0.55 (23%) in ωB97M(2) and 0.35 (15%) in CCSD(T). So ωB97M-V missed our pass mark (0.5 eV and 15%). On the 26 reactions by which the slabs' methods were checked, the mean absolute error was 0.72 eV (21% of the mean size) in ωB97M-V, 0.85 (25%) in ωB97M(2) and 0.32 (9.4%) in CCSD(T). On the 3 that burn ligands, the mean absolute error was 1.68 eV (2.7% of the mean size) in ωB97M-V, 1.68 (2.7%) in ωB97M(2) and 0.32 (2.1%) in CCSD(T) (on the 1 that gave a value). No scored case had Rh or Ir.", "enthalpy_at_25_°C_eV": {"ωB97M-V": 25.05, "ωB97M(2)": 25.36}}}, "doses": [{"dose": "Ti(N(CH3)2)3Cp", "sum": "Ti(N(CH3)2)3Cp(g) + 3/2 Al* → 3/2 Al(N(CH3)2)2* + Ti(cyclo[CCHCHCHCH])* + 1/2 H2(g)", "steps": [{"step": "Ti(N(CH3)2)3Cp(g) → Ti(N(CH3)2)3(Cp)*", "rev-vdW-DF2": [-1.11, 0.0, 3.7, 3.7, 3.6], "r²SCAN+rVV10": [-1.19, 0.0, 3.7, 3.7, 3.6], "optB88-vdW": [-1.23, 0.0, 3.7, 3.7, 3.6], "RPBE": [0.56, 0.56, -10.5, -9.2, -8.2]}, {"step": "Ti(N(CH3)2)3(Cp)* → Ti(N(CH3)2)2(Cp)* + N(CH3)2*", "rev-vdW-DF2": [-1.54, 0.58, 5.7, 6.7, 7.5], "r²SCAN+rVV10": [-1.67, 0.39, 7.7, 8.4, 8.9], "optB88-vdW": [-1.45, 0.54, 6.1, 7.1, 7.8], "RPBE": [-1.04, 0.92, 2.1, 3.7, 4.9], "bonds_at_the_saddle": "Ti–N 3.01 Å", "log10_prefactor": 11.8}, {"step": "Ti(N(CH3)2)2(Cp)* → Ti(N(CH3)2)(Cp)* + N(CH3)2*", "rev-vdW-DF2": [-0.46, 0.55, 7.8, 8.8, 9.5], "r²SCAN+rVV10": [-0.41, 0.53, 8.0, 9.0, 9.6], "optB88-vdW": [-0.42, 0.55, 7.8, 8.8, 9.5], "RPBE": [-0.65, 0.41, 9.3, 10.0, 10.5], "bonds_at_the_saddle": "Ti–N 3.85 Å", "log10_prefactor": 13.6}, {"step": "Ti(N(CH3)2)(Cp)* → Ti(Cp)* + N(CH3)2*", "rev-vdW-DF2": [-0.03, 0.88, 4.0, 5.6, 6.8], "r²SCAN+rVV10": [-0.24, 0.81, 4.7, 6.2, 7.2], "optB88-vdW": [-0.03, 0.88, 4.0, 5.6, 6.7], "RPBE": [-0.35, 0.7, 5.9, 7.2, 8.1], "bonds_at_the_saddle": "Ti–N 3.19 Å", "log10_prefactor": 13.3}, {"step": "Ti(Cp)* → Ti(cyclo[CCHCHCHCH])* + H*", "rev-vdW-DF2": [0.64, 1.7, -4.1, -1.2, 0.8], "r²SCAN+rVV10": [0.74, 1.96, -6.8, -3.5, -1.1], "optB88-vdW": [0.63, 1.76, -4.7, -1.8, 0.3], "RPBE": [0.93, 1.9, -6.2, -3.0, -0.7], "bonds_at_the_saddle": "C–H 1.62 Å", "log10_prefactor": 13.7}, {"step": "Al* + N(CH3)2* → Al(N(CH3)2)*", "times": "3/2", "rev-vdW-DF2": [0.17, 0.83, 4.9, 6.4, 7.4], "r²SCAN+rVV10": [0.17, 0.96, 3.5, 5.2, 6.5], "optB88-vdW": [0.19, 0.81, 5.0, 6.5, 7.5], "RPBE": [0.2, 0.73, 5.9, 7.2, 8.2], "bonds_at_the_saddle": "Al–N 3.10 Å", "log10_prefactor": 13.7}, {"step": "Al(N(CH3)2)* + N(CH3)2* → Al(N(CH3)2)2*", "times": "3/2", "rev-vdW-DF2": [-0.6, 0.56, 8.0, 9.0, 9.7], "r²SCAN+rVV10": [-0.65, 0.63, 7.2, 8.3, 9.1], "optB88-vdW": [-0.63, 0.54, 8.2, 9.1, 9.8], "RPBE": [-0.62, 0.5, 8.7, 9.5, 10.1], "bonds_at_the_saddle": "Al–N 3.14 Å", "log10_prefactor": 13.9}, {"step": "2 H* → H2*", "times": "1/2", "note": "Its top is the highest of several saddles.", "rev-vdW-DF2": [0.25, 0.7, 6.2, 7.6, 8.6], "r²SCAN+rVV10": [0.32, 0.78, 5.4, 7.0, 8.1], "optB88-vdW": [0.21, 0.68, 6.4, 7.8, 8.8], "RPBE": [-0.02, 0.54, 7.9, 9.1, 9.9], "bonds_at_the_saddle": "H–H 0.78 Å", "log10_prefactor": 13.8}, {"step": "H2* → H2(g)", "times": "1/2", "rev-vdW-DF2": [0.05, 0.05, 11.3, 11.2, 11.1], "r²SCAN+rVV10": [0.05, 0.05, 11.3, 11.2, 11.2], "optB88-vdW": [0.06, 0.06, 11.1, 11.1, 11.0], "RPBE": [-0.01, 0.0, 11.9, 11.8, 11.6], "log10_prefactor": 11.7}]}, {"dose": "Al(N(CH3)2)3", "sum": "2 [Al(N(CH3)2)3]2(g) + 3/2 Al(N(CH3)2)2* → 11/2 Al* + 15 CH3NCH2(g) + 15/2 H2(g)", "steps": [{"step": "[Al(N(CH3)2)3]2(g) → 2 Al(N(CH3)2)3*", "times": "2", "rev-vdW-DF2": [-3.46, 0.0, 4.7, 4.6, 4.3], "r²SCAN+rVV10": [-3.59, 0.0, 4.7, 4.6, 4.5], "optB88-vdW": [-3.37, 0.0, 4.7, 4.6, 4.5], "RPBE": [-1.0, 0.0, -0.3, -1.9, -4.0]}, {"step": "Al(N(CH3)2)3* → Al(N(CH3)2)2* + N(CH3)2*", "times": "4", "rev-vdW-DF2": [-0.44, 0.67, 6.0, 7.2, 8.1], "r²SCAN+rVV10": [-0.44, 0.78, 4.8, 6.3, 7.3], "optB88-vdW": [-0.38, 0.69, 5.8, 7.1, 8.0], "RPBE": [-0.58, 0.65, 6.3, 7.4, 8.3], "bonds_at_the_saddle": "Al–N 3.37 Å", "log10_prefactor": 13.1}, {"step": "Al(N(CH3)2)2* → Al(N(CH3)2)* + N(CH3)2*", "times": "11/2", "rev-vdW-DF2": [0.6, 1.16, 1.7, 3.9, 5.4], "r²SCAN+rVV10": [0.65, 1.28, 0.4, 2.8, 4.4], "optB88-vdW": [0.63, 1.17, 1.7, 3.8, 5.3], "RPBE": [0.62, 1.12, 2.2, 4.2, 5.7], "bonds_at_the_saddle": "Al–N 3.14 Å", "log10_prefactor": 14.1}, {"step": "Al(N(CH3)2)* → Al* + N(CH3)2*", "times": "11/2", "rev-vdW-DF2": [-0.17, 0.66, 6.7, 7.9, 8.8], "r²SCAN+rVV10": [-0.17, 0.79, 5.4, 6.8, 7.8], "optB88-vdW": [-0.19, 0.63, 7.1, 8.2, 9.0], "RPBE": [-0.2, 0.54, 8.0, 9.0, 9.7], "bonds_at_the_saddle": "Al–N 3.10 Å", "log10_prefactor": 13.7}, {"step": "N(CH3)2* → CH3NCH2* + H*", "times": "15", "rev-vdW-DF2": [0.84, 1.24, 1.4, 3.4, 4.8], "r²SCAN+rVV10": [0.94, 1.33, 0.4, 2.6, 4.1], "optB88-vdW": [0.82, 1.31, 0.6, 2.8, 4.3], "RPBE": [1.16, 1.48, -1.1, 1.3, 3.1], "bonds_at_the_saddle": "C–H 1.60 Å", "log10_prefactor": 14.3}, {"step": "CH3NCH2* → CH3NCH2(g)", "times": "15", "rev-vdW-DF2": [1.36, 1.36, 4.2, 6.6, 8.2], "r²SCAN+rVV10": [1.42, 1.42, 3.6, 6.1, 7.8], "optB88-vdW": [1.43, 1.43, 3.5, 6.0, 7.8], "RPBE": [0.39, 0.39, 13.0, 13.1, 13.1], "log10_prefactor": 18.6}, {"step": "2 H* → H2*", "times": "15/2", "values": "as above"}, {"step": "H2* → H2(g)", "times": "15/2", "values": "as above"}]}, {"dose": "H2", "sum": "Ti(cyclo[CCHCHCHCH])* + 4 Al* + 1/2 H2(g) → Al3Ti(s) + AlCp(g)", "steps": [{"step": "Ti(cyclo[CCHCHCHCH])* → Ti* + cyclo[CCHCHCHCH]*", "rev-vdW-DF2": [1.87, 2.01, -7.8, -4.1, -1.4], "r²SCAN+rVV10": [1.96, 2.1, -8.7, -4.8, -2.1], "optB88-vdW": [1.81, 1.95, -7.1, -3.5, -0.9], "RPBE": [1.87, 1.95, -7.1, -3.5, -1.0], "bonds_at_the_saddle": "Ti–C 3.55 Å", "log10_prefactor": 13.6}, {"step": "H2(g) → H2*", "times": "1/2", "rev-vdW-DF2": [-0.05, 0.0, 5.8, 5.7, 5.7], "r²SCAN+rVV10": [-0.05, 0.0, 5.8, 5.7, 5.7], "optB88-vdW": [-0.06, 0.0, 5.8, 5.7, 5.7], "RPBE": [0.01, 0.01, 5.8, 5.7, 5.7]}, {"step": "H2* → 2 H*", "times": "1/2", "note": "Its top is the highest of several saddles.", "rev-vdW-DF2": [-0.25, 0.45, 5.3, 6.2, 6.7], "r²SCAN+rVV10": [-0.32, 0.46, 5.3, 6.2, 6.7], "optB88-vdW": [-0.21, 0.47, 5.2, 6.0, 6.6], "RPBE": [0.02, 0.55, 4.3, 5.3, 6.0], "bonds_at_the_saddle": "H–H 0.78 Å", "log10_prefactor": 10.2}, {"step": "cyclo[CCHCHCHCH]* + H* → (Cp)*", "rev-vdW-DF2": [-0.5, 0.51, 8.1, 9.0, 9.6], "r²SCAN+rVV10": [-0.49, 0.51, 8.1, 9.0, 9.6], "optB88-vdW": [-0.48, 0.63, 6.9, 8.0, 8.8], "RPBE": [-0.67, 0.54, 7.8, 8.7, 9.4], "bonds_at_the_saddle": "C–H 1.64 Å", "log10_prefactor": 13.5}, {"step": "Al* + (Cp)* → Al(Cp)*", "rev-vdW-DF2": [-0.42, 0.37, 8.6, 9.3, 9.7], "r²SCAN+rVV10": [-0.59, 0.39, 8.4, 9.1, 9.6], "optB88-vdW": [-0.38, 0.39, 8.4, 9.1, 9.6], "RPBE": [-0.54, 0.38, 8.5, 9.2, 9.7], "bonds_at_the_saddle": "Al–C 2.56 Å", "log10_prefactor": 12.5}, {"step": "Al(Cp)* → AlCp(g)", "rev-vdW-DF2": [1.94, 1.94, -3.7, -0.3, 2.1], "r²SCAN+rVV10": [2.32, 2.32, -7.8, -3.7, -0.8], "optB88-vdW": [1.86, 1.86, -2.8, 0.4, 2.7], "RPBE": [1.3, 1.3, 3.1, 5.3, 6.8], "log10_prefactor": 16.7}, {"step": "Ti* → Ti(s)", "reaction_energy_eV": {"rev-vdW-DF2": -0.8, "r²SCAN+rVV10": -0.58, "optB88-vdW": -0.79, "RPBE": -0.67}}, {"step": "1/3 Ti(s) + Al* → 1/3 Al3Ti(s)", "times": "3", "reaction_energy_eV": {"rev-vdW-DF2": -0.56, "r²SCAN+rVV10": -0.66, "optB88-vdW": -0.54, "RPBE": -0.55}}]}]}, "competing_reactions": {"fastest_steps_of_each_reactant_and_ligand": {"Ti(N(CH3)2)3(Cp)*": [{"step": "Ti(N(CH3)2)3(Cp)* → Ti(N(CH3)2)3Cp(g)", "rev-vdW-DF2": [1.11, 1.11, 9.5, 11.3, 12.6], "r²SCAN+rVV10": [1.19, 1.19, 8.6, 10.5, 11.9], "optB88-vdW": [1.23, 1.23, 8.1, 10.2, 11.6], "RPBE": [-0.56, 0.0, 13.0, 13.1, 13.1], "log10_prefactor": 21.0}, {"step": "Ti(N(CH3)2)3(Cp)* → Ti(N(CH3)2)2(Cp)* + N(CH3)2*", "values": "as above"}, {"step": "Ti(N(CH3)2)3(Cp)* → Ti(cyclo[CCHCHCHCH])(N(CH3)2)3* + H*", "rev-vdW-DF2": [0.02, 1.06, 2.7, 4.4, 5.6], "r²SCAN+rVV10": [0.06, 1.11, 2.2, 4.0, 5.3], "optB88-vdW": [0.03, 1.18, 1.5, 3.4, 4.8], "RPBE": [0.52, 1.76, -4.7, -1.7, 0.4], "bonds_at_the_saddle": "C–H 1.39 Å", "log10_prefactor": 13.7}], "Al(N(CH3)2)3*": [{"step": "Al(N(CH3)2)3* → Al(N(CH3)2)2* + N(CH3)2*", "values": "as above"}, {"step": "Al(N(CH3)2)3* → Al(N(CH3)2)3(g)", "rev-vdW-DF2": [2.68, 2.68, -8.0, -3.2, 0.2], "r²SCAN+rVV10": [2.85, 2.85, -9.8, -4.7, -1.1], "optB88-vdW": [2.7, 2.7, -8.3, -3.4, 0.0], "RPBE": [0.92, 0.92, 10.7, 12.2, 13.1], "log10_prefactor": 20.4}], "H2*": [{"step": "H2* → H2(g)", "values": "as above"}, {"step": "H2* → 2 H*", "values": "as above"}], "N(CH3)2*": [{"step": "N(CH3)2* → CH3NCH2* + H*", "values": "as above"}], "(Cp)*": [{"step": "(Cp)* → cyclo[CCHCHCHCH]* + H*", "rev-vdW-DF2": [0.5, 1.02, 3.6, 5.2, 6.3], "r²SCAN+rVV10": [0.49, 1.0, 3.8, 5.3, 6.4], "optB88-vdW": [0.48, 1.1, 2.7, 4.4, 5.6], "RPBE": [0.67, 1.22, 1.5, 3.4, 4.8], "bonds_at_the_saddle": "C–H 1.64 Å", "log10_prefactor": 14.1}]}, "the_precursor_alone": {"about": "One dose and purge of the precursor on the clean face at 400 °C, in rev-vdW-DF2's simulation.", "gases_given_off_less_taken_up_per_nm2": {"H2(g)": 3.1, "Ti(N(CH3)2)3Cp(g)": -0.32, "CH3NCH2(g)": 0.0083}, "left_on_each_nm2": {"N*": 0.95, "CCC*": 0.68, "Al*": 0.28, "Ti(cyclo[CCHCHCHCH])*": 0.24, "C*": 0.17}, "one_of_its_routes": "Ti(N(CH3)2)3Cp(g) → Ti(cyclo[CCHCHCHCH])* + 2 CCC* + 19/2 H2(g) + 3 N*", "steps": [{"step": "Ti(N(CH3)2)3Cp(g) → Ti(N(CH3)2)3(Cp)*", "values": "as above"}, {"step": "Ti(N(CH3)2)3(Cp)* → Ti(N(CH3)2)2(Cp)* + N(CH3)2*", "values": "as above"}, {"step": "Ti(N(CH3)2)2(Cp)* → Ti(N(CH3)2)(Cp)* + N(CH3)2*", "values": "as above"}, {"step": "Ti(N(CH3)2)(Cp)* → Ti(Cp)* + N(CH3)2*", "values": "as above"}, {"step": "Ti(Cp)* → Ti(cyclo[CCHCHCHCH])* + H*", "values": "as above"}, {"step": "N(CH3)2* → CH3NCH2* + H*", "times": "3", "values": "as above"}, {"step": "CH3NCH2* → CH3NCH* + H*", "times": "3", "rev-vdW-DF2": [0.15, 0.51, 9.1, 9.9, 10.4], "r²SCAN+rVV10": [0.17, 0.53, 8.8, 9.6, 10.2], "optB88-vdW": [0.19, 0.57, 8.5, 9.3, 9.9], "RPBE": [0.29, 0.61, 8.0, 9.0, 9.6], "bonds_at_the_saddle": "C–H 1.57 Å", "log10_prefactor": 14.3}, {"step": "CH3NCH* → CH3N* + CH*", "times": "3", "rev-vdW-DF2": [-0.99, 0.56, 7.9, 8.9, 9.6], "r²SCAN+rVV10": [-1.11, 0.53, 8.3, 9.2, 9.8], "optB88-vdW": [-1.06, 0.55, 8.0, 9.0, 9.6], "RPBE": [-0.87, 0.65, 7.0, 8.1, 8.9], "bonds_at_the_saddle": "C–N 1.87 Å", "log10_prefactor": 13.8}, {"step": "CH3N* → CH2N* + H*", "times": "3", "rev-vdW-DF2": [0.53, 1.07, 2.7, 4.5, 5.7], "r²SCAN+rVV10": [0.57, 1.13, 2.1, 3.9, 5.2], "optB88-vdW": [0.59, 1.13, 2.1, 4.0, 5.3], "RPBE": [0.72, 1.25, 0.8, 2.9, 4.4], "bonds_at_the_saddle": "C–H 1.67 Å", "log10_prefactor": 13.9}, {"step": "CH2N* → HCN* + H*", "times": "3", "rev-vdW-DF2": [0.63, 1.15, 2.1, 4.0, 5.3], "r²SCAN+rVV10": [0.74, 1.26, 1.0, 3.1, 4.5], "optB88-vdW": [0.61, 1.16, 2.0, 3.9, 5.2], "RPBE": [0.87, 1.36, -0.2, 2.1, 3.7], "bonds_at_the_saddle": "C–H 1.63 Å", "log10_prefactor": 14.1}, {"step": "HCN* → CH* + N*", "times": "3", "rev-vdW-DF2": [-0.64, 0.52, 8.1, 9.0, 9.6], "r²SCAN+rVV10": [-0.76, 0.49, 8.4, 9.2, 9.8], "optB88-vdW": [-0.71, 0.49, 8.4, 9.2, 9.9], "RPBE": [-0.61, 0.43, 9.0, 9.8, 10.3], "bonds_at_the_saddle": "C–N 1.90 Å", "log10_prefactor": 13.6}, {"step": "CH* → C* + H*", "times": "4", "rev-vdW-DF2": [0.78, 1.22, 1.5, 3.6, 5.0], "r²SCAN+rVV10": [0.83, 1.34, 0.3, 2.6, 4.2], "optB88-vdW": [0.74, 1.19, 1.8, 3.8, 5.3], "RPBE": [0.88, 1.3, 0.7, 2.9, 4.4], "bonds_at_the_saddle": "C–H 1.82 Å", "log10_prefactor": 14.3}, {"step": "CH* + C* → CHC*", "times": "2", "rev-vdW-DF2": [-0.39, 0.48, 7.8, 8.7, 9.3], "r²SCAN+rVV10": [-0.35, 0.58, 6.8, 7.9, 8.6], "optB88-vdW": [-0.33, 0.45, 8.2, 9.0, 9.6], "RPBE": [-0.49, 0.41, 8.5, 9.3, 9.9], "bonds_at_the_saddle": "C–C 2.23 Å", "log10_prefactor": 12.9}, {"step": "CHC* → C2* + H*", "times": "2", "rev-vdW-DF2": [0.48, 1.13, 2.6, 4.5, 5.9], "r²SCAN+rVV10": [0.54, 1.21, 1.8, 3.8, 5.3], "optB88-vdW": [0.47, 1.1, 3.0, 4.9, 6.2], "RPBE": [0.53, 1.1, 3.0, 4.8, 6.1], "bonds_at_the_saddle": "C–H 1.83 Å", "log10_prefactor": 14.5}, {"step": "C2* + C* → CCC*", "times": "2", "rev-vdW-DF2": [-1.58, 0.79, 4.4, 5.9, 6.9], "r²SCAN+rVV10": [-1.74, 0.88, 3.5, 5.1, 6.3], "optB88-vdW": [-1.57, 0.78, 4.5, 6.0, 7.0], "RPBE": [-1.68, 0.93, 3.0, 4.7, 5.9], "bonds_at_the_saddle": "C–C 2.04 Å", "log10_prefactor": 12.9}, {"step": "2 H* → H2*", "times": "19/2", "values": "as above"}, {"step": "H2* → H2(g)", "times": "19/2", "values": "as above"}]}, "by_thermodynamics": {"about": "Each reactant's most favourable overall reaction by itself or with the film, whatever its rate, among the calculated solids and this network's gases, by rev-vdW-DF2's free energy at 300 °C.", "Ti(N(CH3)2)3Cp": {"reaction": "10 Al3Ti(s) + Ti(N(CH3)2)3Cp(g) → 3 AlN(s) + 11 TiC(s) + 27 Al(s) + 23/2 H2(g)", "electronic energy, and free energy at 200, 300 and 400 °C with each gas at 1 bar, in eV": {"rev-vdW-DF2": [-9.71, -18.32, -19.54, -20.78], "r²SCAN+rVV10": [-9.84, -18.44, -19.67, -20.91], "optB88-vdW": [-10.56, -19.16, -20.39, -21.63], "RPBE": [-4.53, -13.14, -14.36, -15.6]}, "agreement": "The functionals agree on the sign at 300 °C, where they differ by up to 6.03 eV, or 33% of its mean size."}, "Al(N(CH3)2)3": {"reaction": "12 Al3Ti(s) + [Al(N(CH3)2)3]2(g) → 6 AlN(s) + 12 TiC(s) + 32 Al(s) + 18 H2(g)", "electronic energy, and free energy at 200, 300 and 400 °C with each gas at 1 bar, in eV": {"rev-vdW-DF2": [-12.85, -26.69, -28.69, -30.73], "r²SCAN+rVV10": [-12.94, -26.78, -28.79, -30.83], "optB88-vdW": [-14.06, -27.9, -29.91, -31.94], "RPBE": [-6.8, -20.64, -22.64, -24.68]}, "agreement": "The functionals agree on the sign at 300 °C, where they differ by up to 7.27 eV, or 26% of its mean size."}, "H2": "none"}, "decomposition_in_the_gas": {"method": "Single points in Gaussian bases in our DFT code, on PBE0-D3(BJ) structures, for the single steps that a search with the learned potential OrbMol-v2 found likeliest. Saddles have transition-state theory's rates, and bonds that break without one a ceiling, from rejoining at every collision. The rates are for 10 Pa of the vapour in 100 Pa of N2, and are forward ones alone, so less is lost where the products rejoin. Surfaces, chains and routes of several steps aren't counted, and can be far faster. Against 5 measured rates of silanes' and aluminium alkyls' eliminations at high pressure, the rates were off by a mean factor of 18.1 in ωB97M-V, 19.8 in PBE0-D3(BJ) and 86.0 in r²SCAN-D4. As free-energy barriers, in ωB97M-V, 8 differences between them of over 0.2 eV (0.68 on average) were 29% off, and 100% had the right sign. So ωB97M-V missed our pass mark (tenfold, with differences under 50% off and 85% right in sign). No transition metal's rate was checked, nor the slowing at low pressure. These rates aren't in the simulation.", "Ti(N(CH3)2)3Cp": {"fastest_at_400_°C": "Ti(N(CH3)2)3Cp → Ti(CH3NCH2)(N(CH3)2)Cp + HN(CH3)2", "log10 of the calculated channels' forward rate per second at 200, 300 and 400 °C": {"ωB97M-V": [-1.6, 0.9, 2.6], "PBE0-D3(BJ)": [-0.1, 2.1, 3.7], "r²SCAN-D4": [-0.2, 2.0, 3.6], "ωB97M(2)": [-1.1, 1.2, 2.9], "CCSD(T)": [-1.4, 1.0, 2.8]}}, "Al(N(CH3)2)3": {"fastest_at_400_°C": "Al(N(CH3)2)3 → AlH(N(CH3)2)2 + CH3NCH2", "doubts": ["These are the rates of the route through single Al(N(CH3)2)3 alone, and neither the vapour's rate nor a ceiling on it: at 300 °C it's mostly oligomers, which may decompose far faster by themselves.", "Some of these results are doubtful; see the notes after them."], "log10 of the calculated channels' forward rate per second at 200, 300 and 400 °C": {"ωB97M-V": [-10.5, -5.0, -1.2], "PBE0-D3(BJ)": [-9.6, -4.3, -0.5], "r²SCAN-D4": [-8.3, -3.2, 0.4], "ωB97M(2)": [-10.5, -5.0, -1.2], "CCSD(T)": [-10.8, -5.3, -1.4]}, "notes_on_the_results": {"doubts": ["The splitting of Al2(N(CH3)2)6 isn't counted as decomposition. In ωB97M-V, under 0.1% of the formula units in 10 Pa are single Al(N(CH3)2)3 at 100 °C, and 16.8% at 400 °C. The total lacks their reactions with each other, and the oligomers' own channels."]}}, "H2": {"fastest_at_400_°C": "H2 → 2 H", "log10 of a ceiling on the calculated channels' forward rate per second at 200, 300 and 400 °C": {"ωB97M-V": [-39.8, -31.6, -25.8], "PBE0-D3(BJ)": [-38.0, -30.1, -24.5], "r²SCAN-D4": [-39.4, -31.3, -25.6], "ωB97M(2)": [-39.8, -31.6, -25.8], "CCSD(T)": [-40.2, -31.9, -26.1]}}}}, "simulated_growth": {"about": "Simulated every 25 °C. Growth is the metal's atoms a nm² in the last cycle, and counts from 0.15. It's unlimited, as in chemical vapour deposition, if it's over 30 or if a dose of the precursor by itself still deposits over a quarter as much after 200 to 1,900 s of it, on the shared steps, which lack any traps or routes that this cycle's add. That deposit may then still be changing, by tenfold or more. What one reactant deposits otherwise is named at about that share, and etching is a net loss of the metal. Such rates assume an endless supply of gas. Self-limited growth needn't be saturated, since the cycle may clear the residues that stop a reactant by itself. A window is where growth is self-limited, the metal's share of the deposit is within 9 at.% of the film's, the precursor doesn't go on depositing with its residues, and no foreign solid is named. One is named only if it's favoured at the end of every dose (in unlimited growth, of the precursor's), among the elements and the incomplete set of compounds, nearly all binary, that were calculated. The face also has to hold over one atom a nm² of each of its foreign elements, even if only in whole ligands, so a solid may be favoured within a window too. Of several, the one that gains most for each of its atoms is named, though another may be more stable. All four functionals put every checked deposition from a halide, a carbonyl or RuO4 too far uphill, by about half of its enthalpy's mean size, so a lack of growth, or etching, may be false even where they agree.", "doubt": "The precursor's carbon has no sink in the model's main runs, so any that stays shuts the face, and limits the growth by assumption. A lack of deposition by the precursor alone, or a window's upper end, is therefore no sign that it's stable. In the other limit, if its carbon can also become graphite with no barrier, which may be too easy, the precursor alone still stops up to 650 °C in rev-vdW-DF2. Other residues, or fragments that don't reach bare C, can still shut the face, so that is no sign of stability either. Near or below the simulated amounts of C* and N*, DFT's layers rebuild the face or react, so their saturation is unsure, and a real face may go on reacting.", "rev-vdW-DF2": {"outcomes": {"50 to 125 °C": "no growth of Al3Ti, with solid TiC favoured", "150 to 550 °C": "no growth of Al3Ti, with solid AlN favoured", "575 to 650 °C": "the cycles deposit an excess of the co-reactant's metal, with solid AlN favoured"}, "°C": [100, 150, 200, 250, 300, 350, 400], "Ti in a cycle": [0, 0, 0, 0, 0, 0, 0], "Al in a cycle": [0, 0, 0.077, 0.0074, -0.0063, 0.035, 0.22], "Ti from the precursor alone, with no sink for its carbon": [0, 0, 0, 0, 0, 0.0088, 0], "Ti from the precursor alone, if its residues can form solids, and its carbon graphite, with no barrier": [0, 0, 0, 0, 0, 0.021, 0.018], "still_changing_in_the_last_cycle": "175 to 250, 350 and 425 to 475 °C", "where_the_film_loses_almost_only_Al,_which_can't_last": "275 to 300 °C", "C left in broken ligands by its first dose": [0.41, 3.6, 4.0, 3.5, 3.5, 4.0, 3.4], "at_400_°C_where_the_cycles_give_no_growth": {"left_on_each_nm2": {"Al*": 9.4, "N*": 7.9, "CCC*": 5.3, "Al(N(CH3)2)2*": 0.27}}}, "r²SCAN+rVV10": {"outcomes": {"50 to 125 °C": "no growth of Al3Ti, with solid TiC favoured", "150 to 275 °C": "no growth of Al3Ti, with solid AlN favoured", "300 to 400 °C": "the cycles deposit an excess of the co-reactant's metal, with solid AlN favoured", "425 to 525 °C": "no growth of Al3Ti, with solid AlN favoured", "550 °C": "the cycles deposit an excess of the co-reactant's metal, with solid AlN favoured", "575 to 600 °C": "no growth of Al3Ti, with solid AlN favoured", "625 to 650 °C": "the cycles deposit an excess of the co-reactant's metal, with solid AlN favoured"}, "°C": [100, 150, 200, 250, 300, 350, 400], "Ti in a cycle": [0, 0, 0, 0, 0, 0, 0], "Al in a cycle": [0, 0, 0.19, 0.52, 1.5, 3.1, 1.0], "Ti from the precursor alone, with no sink for its carbon": [0, 0, 0, 0, 0, 0, 0.017], "Ti from the precursor alone, if its residues can form solids, and its carbon graphite, with no barrier": [0, 0, 0, 0, 0, 0, 0.029], "still_changing_in_the_last_cycle": "175, 225 to 325, 375 to 400, 475 to 500 and 550 to 600 °C", "C left in broken ligands by its first dose": [0.032, 1.7, 4.5, 5.0, 5.1, 5.3, 5.9], "at_275_°C_where_the_cycles_give_no_growth": {"left_on_each_nm2": {"N*": 8.4, "Al*": 4.6, "CCC*": 3.7, "Ti(Cp)*": 1.1}, "most_limiting_step": "The face is still slowly filling with N, of which the doses remove less than they bring."}}, "optB88-vdW": {"outcomes": {"50 to 175 °C": "no growth of Al3Ti, with solid TiC favoured", "200 to 575 °C": "no growth of Al3Ti, with solid AlN favoured", "600 to 650 °C": "the cycles deposit an excess of the co-reactant's metal, with solid AlN favoured"}, "°C": [100, 150, 200, 250, 300, 350, 400], "Ti in a cycle": [0, 0, 0, 0, 0, 0, 0], "Al in a cycle": [0, 0.0064, 0, 0, 0, 0, 0.13], "Ti from the precursor alone, with no sink for its carbon": [0, 0, 0, 0, 0, 0.014, 0], "Ti from the precursor alone, if its residues can form solids, and its carbon graphite, with no barrier": [0, 0, 0, 0, 0, 0.03, 0.028], "still_changing_in_the_last_cycle": "325, 450 to 475 and 550 to 575 °C", "where_the_film_loses_almost_only_Al,_which_can't_last": "500 °C", "C left in broken ligands by its first dose": [0.061, 2.7, 5.2, 5.1, 5.3, 7.0, 7.2], "at_400_°C_where_the_cycles_give_no_growth": {"left_on_each_nm2": {"Al*": 12, "N*": 6.5, "CCC*": 5.3, "Al(N(CH3)2)2*": 0.43}, "most_limiting_step": "CH3NCH2* → CH3NCH2(g), in the dose and purge of Al(N(CH3)2)3. Its barrier on the bare face is 1.43 eV. Made ten times faster both ways, it raises the growth a few cycles later from 4e-08 to 6e-08, the most of 1 tried that pile up no residue. Over the last 20 of 200 more cycles the mean growth is 6.2e-08 with that haste, and 4e-08 without."}}, "RPBE": {"outcomes": {"50 to 200 °C": "no growth of Al3Ti, with solid TiC favoured", "225 to 375 °C": "no growth of Al3Ti", "400 to 650 °C": "the cycles deposit an excess of the co-reactant's metal; the co-reactant by itself, from the clean face, goes on depositing its own metal"}, "°C": [100, 150, 200, 250, 300, 350, 400], "Ti in a cycle": [0, -0.059, -0.017, 0, 0, 0, 0], "Al in a cycle": [-0.024, -0.16, -0.087, 0, 0, 0, 1.9], "Ti from the precursor alone, with no sink for its carbon": [0, 0, 0, 0, 0, 0, 0], "Ti from the precursor alone, if its residues can form solids, and its carbon graphite, with no barrier": [0, 0, 0, 0, 0, 0, 0], "atoms from Al(N(CH3)2)3 alone, in one dose after a long exposure of the clean face": [0, 0, 0, 0, 0, 0, 1.8], "still_changing_in_the_last_cycle": "150 to 200 °C", "where_the_film_loses_almost_only_Al,_which_can't_last": "75 to 125 °C", "C left in broken ligands by its first dose": [0, 0, 0, 0, 0, 0, 0], "at_375_°C_where_the_cycles_give_no_growth": {"left_on_each_nm2": {"Al*": 9.3, "N*": 0.43, "CCC*": 0.13}}}, "rev-vdW-DF2, if every adsorbate crowds every other": {"50 to 175 °C": "no growth of Al3Ti, with solid TiC favoured", "200 to 275 °C": "no growth of Al3Ti, with solid AlN favoured", "300 °C": "no growth of Al3Ti, with solid TiC favoured", "325 to 425 °C": "no growth of Al3Ti, with solid AlN favoured", "450 °C": "no growth of Al3Ti, with solid AlN favoured; the co-reactant by itself, from the clean face, goes on depositing its own metal", "475 to 625 °C": "the cycles deposit an excess of the co-reactant's metal, with solid AlN favoured; the co-reactant by itself, from the clean face, goes on depositing its own metal", "650 °C": "the cycles deposit an excess of the co-reactant's metal, with solid C favoured; the co-reactant by itself, from the clean face, goes on depositing its own metal"}}, "one_simulated_cycle": {"about": "Cycle 100 of rev-vdW-DF2's simulation at 400 °C, on each nm². Only the largest amounts are given.", "doses": [{"dose": "Ti(N(CH3)2)3Cp", "gases_given_off_less_taken_up": {"CH3NCH2(g)": 0.062, "H2(g)": 0.031}, "left_after_its_purge": {"Al*": 9.4, "N*": 7.9, "CCC*": 5.3, "Al(N(CH3)2)2*": 0.24}, "change_in_solids": {"Al(s)": 0.034}}, {"dose": "Al(N(CH3)2)3", "gases_given_off_less_taken_up": {"AlH(N(CH3)2)2(g)": 8.2, "CH3NCH2(g)": 8.2, "Al(N(CH3)2)3(g)": -7.8, "[Al(N(CH3)2)3]2(g)": -0.34, "H2(g)": 0.0065}, "left_after_its_purge": {"Al*": 9.4, "N*": 7.9, "CCC*": 5.3, "Al(N(CH3)2)2*": 0.69}, "change_in_solids": {"Al(s)": -0.16}}, {"dose": "H2", "gases_given_off_less_taken_up": {"HN(CH3)2(g)": 0.5, "H2(g)": -0.2, "CH3NCH2(g)": 0.17, "AlH(N(CH3)2)2(g)": 0.042, "Al(N(CH3)2)3(g)": 0.03, "C2H2(g)": 0.0075}, "left_after_its_purge": {"Al*": 9.4, "N*": 7.9, "CCC*": 5.3, "Al(N(CH3)2)2*": 0.27}, "change_in_solids": {"Al(s)": 0.34}}], "atoms_still_piling_up_in_each_cycle": {"N": 0.0062}}, "simulated_window_up_to_400_°C": {"rev-vdW-DF2": "none", "r²SCAN+rVV10": "none", "optB88-vdW": "none", "RPBE": "none", "agreement": "No functional has one.", "rev-vdW-DF2, if every adsorbate crowds every other": "none"}}